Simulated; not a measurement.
{"formula": "VBr4", "space_group": "P-42m", "property": "magnetic ground state among collinear orders", "method": {"name": "r²SCAN+U+rVV10 (U = 1 eV on V)", "program": "dft", "known_error": "On oxides and halides with a U in our tests, it told rightly whether a magnet has a net moment or is an antiferromagnet in 158 of 184, missed measured ordered moments by 0.3 μB on average, and gave an order to 10 of 11 that really have none. Its competing phases and elements may have used any of our builds. Put on one zero, their energies agreed within 0.13 meV per atom in nine of ten, but about one magnetic run in fifty ended in another state."}, "notes": ["The moments are spins alone, and a site's is that within a sphere whose radius is about 0.4 of its atom's shortest bond.", "In our tests on five chlorides and bromides, the gap in r²SCAN with a U was up to 1.5 eV too narrow.", "A U can give moments to a compound with one d electron that really has none, as it does the metal SrVO₃, and VO₂, whose ions really pair.", "With a U, an order of the d orbitals can distort a crystal far more than it really does."], "caution": "Some of these results are doubtful; see the notes after them.", "structure": {"cell": {"a": 5.487, "c": 5.563}, "sites": [["V", "1a", 0, 0, 0], ["Br", "4n", 0.2377, 0.2377, 0.2438]], "relaxed_in": "r²SCAN+U+rVV10 (U = 1 eV on V)", "starting_structure": "a calculated one, made by putting other elements into a structure from the Materials Project or the Crystallography Open Database and relaxing it with the learned potential PET-OMat"}, "values": {"magnetic_order": "antiferromagnetic", "kind_of_order_is_decided_in_this_method": true, "net_moment_μB_per_formula_unit": 0.0, "site_moments_μB": {"V": [1.0, -1.0]}, "list_of_orders": [{"order": "the ground state's order (spins opposed in all of the V–V pairs at 5.49 Å and all at 5.56 Å)", "energy_meV_per_magnetic_atom": -2.4}, {"order": "spins opposed in half of the V–V pairs at 5.49 Å and all at 5.56 Å", "energy_meV_per_magnetic_atom": -2.0}, {"order": "spins opposed in none of the V–V pairs at 5.49 Å and all at 5.56 Å", "energy_meV_per_magnetic_atom": -0.5}, {"order": "spins opposed in half of the V–V pairs at 5.49 Å and none at 5.56 Å", "energy_meV_per_magnetic_atom": -0.4}, {"order": "parallel spins", "energy_meV_per_magnetic_atom": 0}]}, "ground_state": {"method": "r²SCAN+U+rVV10", "program": "dft", "energy_above_hull_meV_per_atom": 78}, "notes_on_the_results": {"notes": ["By their coarse meshes of k-points, the list's energies can be several meV off.", "The crystal's structure is within 0.1 Å of space group P-43m.", "The crystal's relaxation began in space group P-43m with 5 atoms in the primitive cell, and didn't keep that symmetry.", "Another structure of this formula, one built by analogy with a form of NbBr₄, in space group P2/m, lies 20 meV per atom below the crystal.", "Spins are opposed in all of the V–V pairs at 5.49 Å and in all at 5.56 Å. The spins form alternating (111) layers, 3.2 Å apart.", "This is the lowest state found from ten collinear starts. The list's distances and energies, per V, are from rougher runs with fewer k-points, on the structure relaxed from parallel spins. With the full k-points, and relaxed only where that promised a gain, this state lies 2.4 meV per V below parallel spins. Relaxing this order promised next to no gain, so its structure is the one to which the parallel start relaxed. The list leaves out further states, from +0.2 up.", "The electrons with a U may settle in several states, and this is the lowest that a search found in this cell. The orbitals with a U have less symmetry than the starting structure, and the atoms were free to follow. A run that starts from free atoms' orbitals, with high parallel spins, ends instead in a metal. That lies 26 meV per atom above the lowest state that a search of the orbitals finds, with both on a starting guess that a learned potential had relaxed and DFT hadn't."]}}